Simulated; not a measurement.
{"formula": "NiTcI6", "space_group": "P-31m", "property": "effective masses", "method": {"name": "r²SCAN+U+rVV10 without spin–orbit coupling or phonons, as the bare bands' conductivity masses, averaged over each edge's carriers at 300 K", "program": "The DFT code and BoltzTraP2 26.3.1", "known_error": "We have no test on magnets, whose masses depend strongly on the functional and the U."}, "notes": ["A carrier's mass is the harmonic mean over directions.", "The distance to the next band is the least at one k-point, among the states within 0.1 eV of the edge.", "The masses are averaged over magnetic domains.", "Spin–orbit coupling on its heavy atoms can change the masses markedly.", "The moments are held in their order, which a real crystal may have lost at 300 K. Another order, even of nearly the same energy, can halve or double a heavy mass.", "These masses can depend strongly on the U, and with the same U two codes differed by a quarter in one of our tests. Real carriers in such a crystal may hop as small polarons, which are left out.", "The remaining notes are on the crystal's structure and ground state.", "With spin–orbit coupling a gap in r²SCAN+U+rVV10 is usually too narrow, so it needn't be nearer the real one than the gap without.", "r²SCAN+U+rVV10 can choose the wrong magnetic order, or give one to a crystal that really has none."], "caution": "Some of these results are doubtful; see the notes after them.", "values": {"electron_mass_mₑ": 1.8, "electron_masses_by_direction_mₑ": {"in the ab plane": 32, "along c": 0.64}, "electron_density_of_states_mass_mₑ": 4.7, "effective_density_of_conduction_states_at_300_K_per_cm3": 2.5e+20, "distance_to_the_next_conduction_band_of_its_spin_eV": 0.05, "hole_mass_mₑ": 1.3, "hole_masses_by_direction_mₑ": {"in the ab plane": 1.3, "along c": 1.3}, "hole_density_of_states_mass_mₑ": 1.8, "effective_density_of_valence_states_at_300_K_per_cm3": 6.3e+19, "distance_to_the_next_valence_band_of_its_spin_eV": 0.07}, "structure": {"cell": {"a": 6.997, "c": 6.582}, "sites": [["Ni", "1a", 0, 0, 0], ["Tc", "1b", 0, 0, 0.5], ["I", "6k", 0.3132, 0, 0.2524]], "relaxed_in": "r²SCAN+U+rVV10 (U = 2.4 eV on Ni)", "starting_structure": "a calculated one from the Alexandria database"}, "ground_state": {"method": "r²SCAN+U+rVV10", "program": "dft", "energy_above_hull_meV_per_atom": 21, "magnetic_order": "antiferromagnetic"}, "notes_on_the_results": {"notes": ["The gap of these bands, 0.89 eV, is well under HSE06's, 1.58, but HSE06 can overstate the gaps of such compounds, so either may be the nearer.", "The magnetic cell is twice as large as the crystal's primitive cell. That folds the bands, so the next band can be the same one, brought from another wavevector.", "The remaining notes are on the crystal's structure and ground state.", "The crystal's relaxation began in space group C2/m with 8 atoms in the primitive cell, and ended within 0.03 Å of the higher symmetry of space group P-31m.", "The ground state's band edges weren't searched for again with spin–orbit coupling, so its gap with that may be too wide.", "The crystal has moments on Tc, which has no U, and in our tests on such compounds the gap in r²SCAN+U+rVV10 was typically a third of HSE06's."]}, "run_times": {"this_property": ["r²SCAN+U+rVV10 single point with band energies, 5 runs (16 atoms, 72 k-points, spin-polarised): from 51 s (bands at 38 k-points) to 4.2 min (bands at 320 k-points) on 16 vCPUs (Intel Xeon), summing to 13 min.", "BoltzTraP2, band interpolation and Boltzmann transport (16 atoms, 20 bands, 511 irreducible k-points): 10 s on 4 vCPUs (AMD EPYC).", "Together these used 3.4 vCPU-hours."]}}